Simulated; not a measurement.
{"material": "amorphous SiO₂/largely crystalline HfO₂ with an oxide layer of 75% Tl and 25% Sc", "family": "dipole layers between amorphous silica and largely crystalline hafnia", "design": {"dopant": "Sc", "codopant": "Tl", "share": 75}, "added_cations_1e14_per_cm2": {"Sc": 1.81, "Tl": 5.44}, "method": "Learned potentials made this structure. NEP89 quenched the two films, and PET-MAD relaxed them, and then, with every mass set to 25 u, melted the middle of the stack at 5000 K, held it at 3200 K for 4.5 ps, cooled it to 1400 K in 9 ps and then to 100 K, and relaxed it. r²SCAN at 500 eV (PAW, Γ point, dipole correction) then relaxed it for up to 12 steps, towards 0.12 eV/Å. Atoms tagged 0 stayed where the potentials put them, and those tagged 2 moved as one body. The undoped stacks' and crystalline oxides' values were calculated beforehand in the DFT code, with the same PAW files. A threshold shift is the vacuum step of a blank, which is the same stack with a layer of HfO₂, less this stack's.", "check_against_measurements": "This method missed its check: for six elements, differences between mean shifts were 0.32 V off, where 0.25 was allowed and predicting no change gives 0.44. That supports a large change's direction, and not its size. The other quantities are unchecked. Measured with Sc alone, in other stacks: −0.05 V for a whole film of its oxide, with fixed charge taken out (Adachi et al., ECS Transactions 11(4), 157, 2007). No measured shift was compared for Tl.", "limits": "There is no silicon channel, gate metal or fixed charge, and the layer was put at the interface by hand. The potentials have no explicit long-range electrostatics. PET-MAD's energies favour large dipoles more than r²SCAN's do, so it probably exaggerates differences between layers. The slab's free faces can set its gap. The melt's height is fixed by an assumed volume for each oxide, which the added thickness mostly repeats.", "note": "This is one small glass. Its step scatters from glass to glass by 0.6 to 1.2 V, depending on the layer, so only the mean of many is a prediction. A state's shares are as the DFT code divides it among the atoms, and another division would give other shares.", "zero_of_the_shifts": "The blank only adds HfO₂ to HfO₂, which should shift nothing, yet its vacuum step lies 0.26 ± 0.05 V from that of the stack with no layer, for an unknown cause. So the zero of these shifts is unsure by about that much, and those from the blank were mostly more negative than the measured ones.", "threshold_shift_of_all_cells_V": {"mean": -1.043, "standard_error": 0.072, "cells": 125, "mean_from_the_stack_with_no_layer": -0.776}, "r2SCAN": {"vacuum_step_hafnia_less_silica_eV": 1.27, "slab_gap_eV": 2.756, "highest_filled_state_shares": {"Si": 0.0, "O": 0.94, "Hf": 0.06, "Sc": 0.0, "Tl": 0.0}, "lowest_empty_state_shares": {"Si": 0.07, "O": 0.46, "Hf": 0.0, "Sc": 0.0, "Tl": 0.47}, "threshold_shift_V": -2.43, "largest_force_left_eV_per_angstrom": 0.104, "dopants": {"Sc": {"effective_coordination_number": 4.73, "oxygen_bond_angstrom": 2.056, "share_of_its_oxygens_on_Si": 0.38, "share_of_its_oxygens_on_Hf": 0.62}, "Tl": {"effective_coordination_number": 5.52, "oxygen_bond_angstrom": 2.803, "share_of_its_oxygens_on_Si": 0.55, "share_of_its_oxygens_on_Hf": 0.45}}, "Si_O_Si_bridges": 44, "oxygens_on_one_Si": 8, "O_O_bonds": 0}, "structure_from_the_learned_potentials": {"cell_angstrom": [10.5, 10.5, 29.0], "elements": "Si Si O O Si O Si O Si Si O O O O O O Si O O Si O O Si O O O O O Si O O O O Si O O Si Si O O Si O Si Si O O Si Si O O O O O O Si O O O O O O O Si O O Si O Si Si O O Si O O O O O O Hf O Hf O O O Hf O O O O O O O Hf O O Hf O O O Hf O Hf Hf Hf Hf O Hf O Hf Hf O Hf O O O O O Hf O O Hf Hf O O Hf Hf O O O O O O O O O Hf Hf O O O Hf O Hf Hf Sc Tl O O Tl O Sc Tl O Tl O Tl O Tl", "tags": "01010000111000011101111001001111111001100001110001010110001110011110111022211112211121111122122211112122122121122121211221212111121112221121111211111111111111", "positions_angstrom": [[4.026, 0.804, 6.129], [7.945, 3.495, 12.028], [7.85, 9.579, 5.283], [10.044, 5.028, 9.8], [6.425, 9.243, 6.04], [7.815, 1.216, 8.497], [9.622, 6.257, 5.958], [5.628, 2.714, 8.776], [6.204, 5.225, 13.573], [2.527, 2.628, 10.819], [1.567, 4.117, 14.094], [0.784, 2.546, 5.438], [5.471, 4.987, 5.489], [0.204, 5.222, 5.258], [9.85, 6.064, 7.577], [6.482, 7.345, 10.203], [6.732, 1.8, 9.649], [1.883, 9.789, 9.369], [6.724, 6.075, 7.55], [5.377, 6.311, 10.752], [2.365, 5.61, 11.91], [3.525, 3.726, 10.178], [1.272, 4.57, 12.586], [9.876, 7.841, 5.611], [8.093, 5.905, 5.448], [6.941, 8.981, 12.029], [2.8, 4.302, 5.377], [1.184, 4.244, 7.451], [9.432, 5.767, 11.15], [6.179, 0.638, 10.655], [1.748, 6.057, 9.182], [2.11, 1.825, 9.476], [6.786, 3.751, 13.137], [4.663, 3.969, 9.083], [5.595, 5.057, 9.779], [3.598, 0.368, 7.662], [8.024, 10.09, 8.406], [2.31, 6.616, 10.632], [5.39, 5.906, 12.296], [4.524, 2.376, 5.973], [1.084, 0.961, 5.741], [5.212, 10.276, 5.656], [9.383, 9.387, 5.853], [7.685, 8.237, 10.807], [9.263, 2.819, 12.579], [5.022, 0.241, 12.964], [1.238, 4.073, 5.839], [2.177, 0.593, 8.451], [4.113, 4.438, 7.63], [2.505, 0.318, 14.206], [6.049, 7.687, 5.642], [3.9, 6.98, 10.413], [2.629, 0.649, 5.26], [8.22, 9.391, 9.817], [6.449, 0.043, 12.211], [6.734, 9.429, 7.643], [9.28, 9.691, 7.458], [1.032, 0.646, 7.329], [7.491, 2.78, 10.638], [1.258, 3.344, 11.501], [1.412, 7.9, 11.029], [10.432, 10.447, 5.16], [4.257, 4.004, 6.072], [7.743, 0.598, 13.049], [8.062, 5.025, 11.456], [1.535, 9.546, 10.964], [0.365, 10.45, 11.571], [0.467, 5.274, 8.471], [3.402, 0.448, 12.855], [9.011, 7.332, 11.079], [2.926, 9.813, 11.78], [6.55, 6.152, 5.956], [5.501, 9.962, 23.028], [7.966, 8.542, 21.686], [2.951, 10.085, 23.142], [1.353, 3.134, 19.368], [0.236, 5.001, 20.984], [0.19, 1.36, 21.07], [0.534, 1.386, 18.705], [10.474, 10.113, 23.185], [9.802, 1.539, 22.832], [1.881, 5.131, 16.99], [0.233, 8.372, 21.102], [4.493, 5.625, 17.992], [9.569, 4.876, 22.699], [10.257, 6.698, 17.524], [4.252, 7.285, 15.852], [9.038, 8.437, 18.964], [3.73, 3.182, 16.441], [7.187, 6.63, 19.67], [3.062, 6.743, 23.069], [7.99, 4.691, 21.515], [6.279, 7.468, 15.734], [0.566, 3.202, 22.978], [8.435, 6.568, 23.16], [6.722, 10.147, 21.459], [6.226, 9.066, 14.657], [9.046, 1.61, 18.389], [5.234, 5.571, 20.925], [8.277, 6.655, 17.994], [5.53, 1.486, 21.223], [5.376, 4.292, 16.584], [4.206, 8.425, 22.58], [1.895, 3.198, 21.453], [8.816, 2.289, 16.496], [2.718, 8.452, 21.166], [1.607, 10.148, 21.535], [5.128, 4.904, 14.733], [4.257, 1.239, 22.833], [7.969, 9.804, 17.945], [8.953, 4.884, 18.735], [9.628, 8.218, 22.737], [0.375, 6.628, 23.041], [5.403, 8.433, 20.864], [2.796, 4.99, 21.225], [10.197, 1.622, 15.048], [5.783, 1.929, 23.84], [0.488, 8.454, 18.567], [8.249, 8.226, 16.235], [8.653, 3.148, 23.541], [6.932, 6.517, 21.642], [1.815, 3.361, 16.016], [8.041, 1.058, 22.111], [7.156, 6.379, 14.15], [4.325, 5.126, 22.734], [0.409, 4.945, 18.646], [6.936, 10.46, 19.456], [1.385, 10.178, 19.42], [1.524, 6.705, 19.252], [3.482, 3.203, 22.903], [7.032, 3.144, 16.59], [3.692, 8.16, 18.563], [1.635, 1.392, 16.945], [5.554, 6.955, 23.016], [2.736, 1.334, 21.311], [1.689, 6.652, 21.471], [2.923, 6.913, 17.241], [6.912, 5.775, 16.832], [6.014, 4.481, 23.52], [1.637, 8.537, 16.677], [5.239, 7.112, 19.225], [6.399, 8.238, 17.833], [0.964, 10.337, 15.69], [6.843, 2.996, 22.601], [9.846, 0.972, 13.038], [7.959, 4.144, 7.959], [7.806, 0.5, 16.285], [3.245, 1.847, 12.021], [10.152, 6.895, 14.932], [10.22, 10.103, 17.382], [8.02, 9.737, 14.783], [7.117, 3.25, 19.352], [10.094, 9.692, 14.342], [3.528, 7.77, 13.606], [10.426, 5.477, 12.388], [4.276, 0.227, 18.602], [10.474, 3.464, 17.048], [4.332, 7.52, 7.871]]}, "structure_after_r2SCAN": {"cell_angstrom": [10.5, 10.5, 29.0], "elements": "Si Si O O Si O Si O Si Si O O O O O O Si O O Si O O Si O O O O O Si O O O O Si O O Si Si O O Si O Si Si O O Si Si O O O O O O Si O O O O O O O Si O O Si O Si Si O O Si O O O O O O Hf O Hf O O O Hf O O O O O O O Hf O O Hf O O O Hf O Hf Hf Hf Hf O Hf O Hf Hf O Hf O O O O O Hf O O Hf Hf O O Hf Hf O O O O O O O O O Hf Hf O O O Hf O Hf Hf Sc Tl O O Tl O Sc Tl O Tl O Tl O Tl", "tags": "01010000111000011101111001001111111001100001110001010110001110011110111022211112211121111122122211112122122121122121211221212111121112221121111211111111111111", "positions_angstrom": [[4.026, 0.804, 6.129], [7.894, 3.558, 11.989], [7.85, 9.579, 5.283], [10.092, 4.996, 9.804], [6.425, 9.243, 6.04], [7.815, 1.216, 8.497], [9.622, 6.257, 5.958], [5.628, 2.714, 8.776], [6.135, 5.337, 13.476], [2.523, 2.634, 10.776], [1.701, 4.214, 14.009], [0.784, 2.546, 5.438], [5.471, 4.987, 5.489], [0.204, 5.222, 5.258], [9.85, 6.064, 7.577], [6.489, 7.382, 10.137], [6.731, 1.789, 9.645], [1.977, 9.761, 9.334], [6.724, 6.075, 7.55], [5.355, 6.376, 10.672], [2.354, 5.605, 11.75], [3.478, 3.753, 10.112], [1.295, 4.597, 12.523], [9.876, 7.841, 5.611], [8.093, 5.905, 5.448], [6.992, 8.973, 11.991], [2.8, 4.302, 5.377], [1.184, 4.244, 7.451], [9.443, 5.767, 11.131], [6.211, 0.597, 10.605], [1.723, 6.151, 9.086], [2.07, 1.839, 9.438], [6.682, 3.849, 13.021], [4.67, 3.976, 9.081], [5.592, 5.071, 9.768], [3.598, 0.368, 7.662], [8.024, 10.09, 8.406], [2.305, 6.671, 10.544], [5.28, 6.01, 12.218], [4.524, 2.376, 5.973], [1.084, 0.961, 5.741], [5.212, 10.276, 5.656], [9.383, 9.387, 5.853], [7.711, 8.228, 10.769], [9.229, 2.96, 12.578], [5.13, 0.327, 12.912], [1.238, 4.073, 5.839], [2.177, 0.593, 8.451], [4.113, 4.438, 7.63], [2.642, 0.409, 14.115], [6.049, 7.687, 5.642], [3.885, 7.032, 10.25], [2.629, 0.649, 5.26], [8.268, 9.389, 9.798], [6.543, 0.041, 12.182], [6.734, 9.429, 7.643], [9.28, 9.691, 7.458], [1.032, 0.646, 7.329], [7.487, 2.789, 10.612], [1.257, 3.305, 11.509], [1.425, 7.944, 10.996], [10.432, 10.447, 5.16], [4.257, 4.004, 6.072], [7.885, 0.642, 12.876], [8.042, 5.063, 11.355], [1.634, 9.578, 10.94], [0.519, 10.577, 11.475], [0.467, 5.274, 8.471], [3.525, 0.478, 12.769], [9.044, 7.33, 11.013], [3.05, 9.788, 11.739], [6.55, 6.152, 5.956], [5.709, 10.227, 22.797], [8.175, 8.808, 21.454], [3.16, 10.351, 22.91], [1.563, 3.375, 19.167], [0.432, 5.272, 20.727], [0.375, 1.63, 20.823], [0.655, 1.66, 18.532], [10.682, 10.378, 22.953], [10.011, 1.804, 22.6], [2.012, 5.304, 16.824], [0.424, 8.618, 20.835], [4.598, 5.84, 17.842], [9.778, 5.142, 22.468], [10.444, 6.924, 17.361], [4.34, 7.497, 15.668], [9.164, 8.642, 18.76], [3.896, 3.306, 16.429], [7.382, 6.868, 19.43], [3.271, 7.008, 22.838], [8.199, 4.956, 21.284], [6.35, 7.667, 15.55], [0.775, 3.467, 22.747], [8.644, 6.834, 22.928], [6.931, 10.412, 21.227], [6.401, 9.274, 14.504], [9.139, 1.778, 18.212], [5.436, 5.836, 20.692], [8.44, 6.861, 17.752], [5.739, 1.752, 20.992], [5.503, 4.466, 16.504], [4.414, 8.69, 22.349], [2.104, 3.463, 21.221], [8.953, 2.453, 16.319], [2.927, 8.717, 20.934], [1.816, 10.414, 21.304], [5.096, 5.028, 14.664], [4.466, 1.504, 22.601], [8.116, 10.032, 17.77], [9.115, 5.071, 18.459], [9.836, 8.483, 22.505], [0.584, 6.894, 22.809], [5.615, 8.664, 20.639], [3.004, 5.255, 20.994], [10.364, 1.785, 14.884], [5.992, 2.194, 23.609], [0.616, 8.703, 18.45], [8.442, 8.312, 15.996], [8.862, 3.414, 23.309], [7.14, 6.782, 21.411], [2.006, 3.495, 15.939], [8.25, 1.324, 21.879], [7.127, 6.486, 13.973], [4.534, 5.391, 22.503], [0.572, 5.162, 18.476], [7.069, 10.699, 19.232], [1.556, 10.439, 19.202], [1.737, 6.954, 19.035], [3.69, 3.468, 22.672], [7.201, 3.357, 16.409], [3.901, 8.399, 18.35], [1.828, 1.536, 16.79], [5.763, 7.22, 22.785], [2.944, 1.599, 21.08], [1.898, 6.918, 21.24], [3.045, 7.116, 17.14], [6.975, 5.993, 16.687], [6.222, 4.747, 23.289], [1.786, 8.74, 16.504], [5.434, 7.351, 19.02], [6.567, 8.499, 17.581], [1.118, 10.518, 15.573], [7.051, 3.261, 22.37], [9.982, 1.128, 12.934], [7.946, 4.156, 8.003], [7.979, 0.676, 16.066], [3.334, 1.846, 11.895], [10.412, 7.144, 14.844], [10.35, 10.304, 17.228], [8.222, 9.84, 14.632], [7.299, 3.5, 19.15], [10.273, 9.862, 14.168], [3.142, 7.696, 13.66], [10.434, 5.487, 12.365], [4.409, 0.474, 18.272], [10.673, 3.516, 16.979], [4.062, 7.628, 7.756]]}, "run_times": ["melt and quench of 2 cells with the learned potential PET-MAD, 64 runs (158 atoms): 2,250 to 5,019 s each on 4 vCPUs (AMD EPYC, Intel Xeon).", "r²SCAN relaxation, 125 runs (158 atoms): 89 to 966 s each on 16 vCPUs (AMD EPYC, Intel Xeon).", "HSE06 single point, 4 runs (158 atoms): 521 to 695 s each on 16 vCPUs (AMD EPYC, Intel Xeon)."]}